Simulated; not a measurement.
{"formula": "Fe2Co3Al", "space_group": "Cmmm", "property": "plasma frequency and Fermi velocity", "method": {"name": "r²SCAN", "program": "The DFT code and BoltzTraP2 26.3.1", "known_error": "In our tests on 28 metals, its plasma frequencies missed the measured ones by 13% in the median and were mostly too high, most of all in the magnets Fe and FeSn, at 1.7 and 2.6 times the measured."}, "notes": ["BoltzTraP2 interpolated the bands from 3248 irreducible k-points. The sums over the Fermi surface are at 300 K, without spin–orbit coupling. The plasma frequency is Drude's, unscreened. All electrons are taken to have one mean free path λ, which isn't calculated. Correlations that make electrons heavier are left out.", "These are the figures of the magnetic order that is given, and can change much with that order.", "The remaining notes are on the crystal's structure and ground state.", "r²SCAN puts the magnetic metals Cr, Fe and Co too low in energy beside many of their compounds, so one that has been made can seem unstable, most of all where that element is among its competing phases.", "r²SCAN can give a metal moments that are too large, or that the real one lacks, and can choose the wrong order."], "structure": {"cell": {"a": 4.004, "b": 12.03, "c": 2.846}, "sites": [["Fe", "4i", 0, 0.3352, 0], ["Co", "2c", 0.5, 0, 0.5], ["Co", "4j", 0, 0.1711, 0.5], ["Al", "2a", 0, 0, 0]], "relaxed_in": "r²SCAN", "starting_structure": "a calculated one from the Alexandria database"}, "values": {"plasma_frequency_eV": 5.51, "rms_fermi_velocity_1e5_m_per_s": 8.88, "resistivity_times_mean_free_path_1e-16_ohm_m2": 14.8, "lowest_plasma_frequency_eV": 5.33, "highest_plasma_frequency_eV": 5.78, "resistivity_times_mean_free_path_along_best_axis_1e-16_ohm_m2": 13.7, "resistivity_times_mean_free_path_along_worst_axis_1e-16_ohm_m2": 16.5, "spin_polarisation_of_current_percent": 100}, "ground_state": {"method": "r²SCAN", "program": "dft", "energy_above_hull_meV_per_atom": 16, "magnetic_order": "ferromagnetic"}, "notes_on_the_results": {"notes": ["The plasma frequency is 5.78 eV along a, 5.41 along c and 5.33 along b, with a root mean square of 5.51.", "The resistivity times λ is 13.7 × 10⁻¹⁶ Ω m² along a, 14.4 along c and 16.5 along b, with a harmonic mean of 14.8.", "The mean plasma frequency is 5.51 eV for the majority spin and 0.09 eV for the minority spin, which add in squares. In these sums the two spins have 0.17 and 0.00 states per eV and atom. With one relaxation time, the current's spin polarisation is 100%, in favour of the majority spin."]}, "run_times": {"this_property": ["r²SCAN single point with band energies, 12 runs (6 atoms, 1,152 k-points, spin-polarised): from 13 s (bands at 190 k-points) to 24 s (bands at 650 k-points) on 16 vCPUs (AMD EPYC), summing to 3.5 min.", "BoltzTraP2, band interpolation and Boltzmann transport, 3 runs (6 atoms): from 20 s (10 bands, 456 irreducible k-points) to 22 s (10 bands, 190 irreducible k-points) on 4 vCPUs (AMD EPYC), summing to 63 s.", "BoltzTraP2, band interpolation and Boltzmann transport (6 atoms, 11 bands, 3,248 irreducible k-points): 54 s on 32 vCPUs (AMD EPYC).", "Together these used 89 vCPU-minutes."]}}